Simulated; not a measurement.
{"formula": "B6P", "space_group": "R-3m", "property": "Seebeck coefficient against doping and temperature", "of": {"carriers": "holes"}, "method": {"name": "Boltzmann equation at a constant relaxation time, on r²SCAN's bands with spin–orbit coupling", "program": "The DFT code and BoltzTraP2 26.3.1"}, "notes": ["BoltzTraP2 interpolated the bands from 442 k-points that symmetry leaves distinct, and misses further points near the edges by about 1 meV.", "Each mass is that of one parabolic band with as many holes and the same conductivity or Seebeck coefficient.", "The values without an axis are for grains of all orientations side by side.", "While one sign of carrier conducts, the coefficient depends on how the relaxation time changes with energy, and not on its length. The second set of values has scattering in proportion to the density of states, which in doped crystals missed measurements by more, nearly always falling short, and sometimes had the wrong sign.", "Doping only moves the Fermi level in the static crystal's bands, which is crude at 10²¹ per cm³. Phonon drag and polarons are left out, and whether the crystal can be so doped or so heated isn't calculated.", "The remaining notes are on the crystal's structure and ground state.", "The gap in r²SCAN is typically 20 to 30% too narrow, by our tests."], "caution": "Some of these results are doubtful; see the notes after them.", "structure": {"cell": {"a": 5.98, "c": 11.829}, "sites": [["B", "18h", 0.1046, 0.8954, 0.3826], ["B", "18h", 0.1555, 0.8445, 0.5284], ["P", "6c", 0, 0, 0.0949]], "relaxed_in": "r²SCAN", "starting_structure": "a calculated one from the Materials Project"}, "values": {"net_doping_per_cm3": [1e+18, 1e+19, 1e+20, 1e+21], "seebeck_coefficient_microvolt_per_K": {"300 K": [651, 454, 262, 87], "600 K": [731, 533, 336, 147], "900 K": [777, 579, 381, 190]}, "seebeck_coefficient_with_scattering_by_density_of_states_microvolt_per_K": {"300 K": [506, 314, 160, 73], "600 K": [663, 465, 276, 114], "900 K": [726, 528, 332, 151]}, "seebeck_coefficient_by_axis_microvolt_per_K": {"a": {"300 K": [653, 456, 264, 88], "600 K": [733, 534, 337, 148], "900 K": [780, 582, 384, 193]}, "c": {"300 K": [649, 452, 261, 87], "600 K": [730, 532, 335, 146], "900 K": [775, 577, 379, 187]}}, "conductivity_over_relaxation_time_1e18_per_ohm_m_s": {"300 K": [0.039, 0.39, 3.8, 34], "600 K": [0.034, 0.34, 3.4, 32], "900 K": [0.031, 0.31, 3.1, 29]}, "conductivity_over_relaxation_time_by_axis_1e18_per_ohm_m_s": {"a": {"300 K": [0.025, 0.25, 2.5, 22], "600 K": [0.023, 0.23, 2.2, 21], "900 K": [0.021, 0.21, 2.1, 20]}, "c": {"300 K": [0.067, 0.66, 6.5, 57], "600 K": [0.058, 0.58, 5.7, 53], "900 K": [0.052, 0.52, 5.2, 49]}}, "fermi_level_below_the_valence_band_top_eV": {"300 K": [-0.11, -0.05, 0.01, 0.11], "600 K": [-0.3, -0.18, -0.06, 0.1], "900 K": [-0.5, -0.33, -0.14, 0.06]}, "conductivity_mass_in_electron_masses": {"300 K": [0.72, 0.72, 0.74, 0.83], "600 K": [0.82, 0.82, 0.83, 0.89], "900 K": [0.9, 0.9, 0.91, 0.96]}, "seebeck_mass_in_electron_masses": {"300 K": [3.4, 3.4, 3.5, 3.1], "600 K": [3.2, 3.2, 3.1, 3.0], "900 K": [3.0, 3.0, 3.0, 2.9]}, "highest_power_factor_over_relaxation_time_1e10_W_per_m_K2_s": {"300 K": 34, "600 K": 69, "900 K": 110}, "doping_at_that_power_factor_per_cm3": {"300 K": 4e+20, "600 K": 8e+20, "900 K": 1e+21}, "seebeck_coefficient_at_that_power_factor_microvolt_per_K": {"300 K": 163, "600 K": 165, "900 K": 190}, "gap_of_these_bands_eV": 2.67}, "ground_state": {"method": "r²SCAN", "program": "dft", "energy_above_hull_meV_per_atom": 0, "magnetic_order": "none"}, "notes_on_the_results": {"notes": ["The bands have a gap of 2.67 eV, against a gap of 2.67 eV without spin–orbit coupling.", "Within 0.3 eV of their top, the valence bands have maxima at the zone-boundary point k = (0, 0, 1.5) (one valley) and at a point near k = (0.25, 0, 0.21) (6 valleys, 0.04 eV lower). Here k is in the reciprocal axes of the conventional cell. Valleys with a barrier of under 15 meV between them count as one.", "The highest power factor is sought among the dopings of 10¹⁷ to 10²¹ per cm³ that give the coefficient the carriers' own sign, and leave the Fermi level within 0.5 eV of the gap. At 900 K it is still rising at one of those limits."], "on_the_method": {"known_error": "In our only tests with gaps over 1 eV in r²SCAN, on three oxides and TiCoSb, whose gaps reach 2.2 eV, it fell short of all 14 measured coefficients, typically by a third."}}, "run_times": {"this_property": ["r²SCAN+SOC single point with band energies, 3 runs (14 atoms, 80 k-points): from 6 s (bands at 44 k-points) to 18 s (bands at 221 k-points) on 16 vCPUs (AMD EPYC), summing to 40 s.", "BoltzTraP2, band interpolation and Boltzmann transport (14 atoms, 7 bands, 442 irreducible k-points): 7 s on 4 vCPUs (AMD EPYC).", "BoltzTraP2, band interpolation and search for valleys (14 atoms, 7 bands, 442 irreducible k-points): 5 s on 4 vCPUs (AMD EPYC).", "Together these used 11 vCPU-minutes."]}}